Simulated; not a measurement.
{"material": "amorphous Hf₄₈Y₂₀Al₁₇La₁₅ oxide", "nominal_atomic_percent": {"Al": 6.2, "Hf": 17.52, "La": 5.47, "O": 63.5, "Y": 7.3}, "how_its_cells_were_made": "The learned potential PET-MAD-S 1.6 cooled 6 melts of about 99 atoms (starting temperature 4200 to 4500 K) at 93 to 99 K/ps, with its pressure corrected to DFT's, to 45% of their starting temperature, and then to 300 K in a few ps. VASP, in r²SCAN+rVV10 without spin, then relaxed each glass's atoms and volume at 0 K. Springs kept the hot anions from pairing. So fast a quench leaves more disorder than a real glass has, and the composition may really crystallise or unmix.", "cell": "Number 3 of 6. One cell's values scatter about the glass's.", "atoms_in_the_cell": {"Al": 6, "Hf": 17, "La": 6, "O": 64, "Y": 8}, "structure": {"method": "A learned potential's quench, last relaxed in r²SCAN+rVV10 by our DFT code.", "cubic_cell_side_angstrom": 11.001, "positions_angstrom": {"Al": [[1.01, 7.02, 1.05], [2.3, 9.56, 0.14], [0.21, 9.46, 6.1], [1.84, 0.39, 8.44], [2.58, 0.23, 5.29], [3.19, 4.75, 4.37]], "Hf": [[0.54, 7.71, 8.87], [9.77, 2.0, 2.67], [1.02, 4.29, 2.29], [4.81, 5.43, 6.91], [4.2, 2.19, 6.87], [6.11, 4.3, 9.75], [3.7, 7.48, 2.19], [4.62, 3.96, 1.62], [5.8, 1.73, 3.83], [3.07, 8.07, 5.87], [7.3, 2.11, 7.38], [8.81, 7.52, 6.12], [7.51, 7.29, 9.19], [4.02, 1.26, 10.62], [2.77, 1.45, 2.53], [6.07, 6.85, 3.94], [0.1, 0.9, 0.16]], "La": [[8.03, 10.11, 3.63], [1.98, 3.98, 9.46], [8.19, 4.2, 4.68], [8.89, 5.84, 1.31], [9.51, 4.37, 8.74], [5.87, 9.68, 6.73]], "O": [[6.54, 2.57, 5.52], [2.24, 6.01, 1.89], [3.02, 3.49, 3.01], [5.63, 0.89, 7.43], [10.48, 7.71, 1.78], [2.4, 10.81, 3.52], [8.7, 0.68, 7.13], [4.05, 8.05, 4.08], [5.9, 8.56, 9.32], [2.93, 10.53, 9.54], [3.57, 2.22, 8.9], [3.01, 6.02, 5.7], [4.73, 7.56, 6.98], [0.24, 5.33, 0.62], [7.65, 10.28, 1.36], [2.33, 1.22, 6.89], [4.68, 1.41, 2.05], [1.33, 4.78, 4.21], [9.59, 2.27, 0.59], [0.58, 3.63, 7.26], [3.4, 5.35, 8.49], [4.93, 5.36, 0.2], [3.54, 10.0, 6.12], [5.6, 3.62, 7.81], [2.45, 0.35, 0.82], [6.07, 3.57, 2.94], [0.4, 5.82, 8.57], [7.16, 8.23, 5.0], [8.83, 3.35, 6.87], [6.3, 5.6, 5.54], [7.87, 8.72, 7.62], [7.76, 7.77, 0.18], [0.73, 10.97, 5.26], [7.59, 2.73, 9.3], [0.53, 9.93, 10.82], [6.28, 10.93, 4.61], [9.98, 4.09, 2.71], [7.84, 5.26, 10.23], [3.88, 1.46, 4.79], [5.89, 6.06, 8.68], [10.49, 8.17, 7.12], [3.94, 3.86, 5.77], [7.78, 1.57, 2.78], [1.23, 8.32, 5.12], [5.68, 0.23, 10.59], [8.53, 6.23, 7.73], [9.27, 0.12, 10.3], [5.72, 7.85, 2.17], [1.73, 7.57, 10.49], [2.21, 7.96, 7.8], [3.89, 8.61, 0.34], [3.02, 2.99, 0.51], [4.4, 5.64, 3.21], [0.83, 2.21, 1.99], [9.67, 8.17, 9.62], [0.86, 1.58, 9.45], [0.46, 10.43, 7.74], [5.64, 2.84, 0.11], [9.76, 5.94, 5.36], [1.94, 8.57, 1.83], [9.75, 9.2, 4.98], [10.29, 10.98, 2.18], [9.89, 2.17, 4.61], [7.69, 6.05, 3.2]], "Y": [[10.72, 1.75, 6.47], [0.75, 5.54, 6.18], [3.97, 7.42, 9.25], [0.62, 9.5, 3.3], [9.44, 9.23, 0.56], [6.01, 9.18, 0.41], [7.48, 1.35, 0.31], [9.39, 10.1, 8.41]]}}, "density": {"method": "The volume that VASP's r²SCAN+rVV10 gave after the learned potential's quench.", "known_error": "It was 4% from the measured density (root mean square) in 45 oxide glasses and dense films.", "g_per_cm3": 7.19}, "thermal_conductivity": {"method": "Calculated by the harmonic theory of Allen and Feldman, in r²SCAN+rVV10 without spin, by our plane-wave PAW DFT code. That relaxed the cell's atoms again at its volume, to 0.003 eV/Å, and found its force constants by perturbation theory, at 500 eV and Γ. They were interpolated to 4×4×4 wavevectors, with the long-ranged forces of the Born charges. A mode's diffusivity sums its couplings to the others by the heat flux, and we gave that sum's delta function a Gaussian's standard deviation of 1.1 meV, which is four spacings of the lower half of the modes. The modes have Bose–Einstein statistics, and the structure is frozen at every temperature. Anharmonicity, the long free paths of sound waves, any electrons' heat and a film's interfaces are left out.", "known_error": "It usually reads low, and it failed its check on films. For about 55 bulk oxide glasses at room temperature, it gave a median 0.8 of the measured value, and 0.65 to 1.1 for eight in ten. About a quarter of those were measured as diffusivities, which we multiplied by our own heat capacities. For 19 oxide and nitride films the median was 0.8 too, but that range was 0.5 to 1.6, and it predicted the changes between one laboratory's films no better than assuming none. In–Zn and In–Ga–Zn oxides read 0.45 to 0.75, and no oxide of Hf or Zr could be checked. Other temperatures are nearly unchecked, and the cold values can be much lower still, as Si₃N₄'s was at 100 K.", "at_300_k_w_per_m_k": 0.763, "along_x_y_and_z_at_300_k_w_per_m_k": [0.79, 0.742, 0.756], "by_temperature_w_per_m_k": {"100 K": 0.375, "150 K": 0.519, "200 K": 0.628, "250 K": 0.706, "300 K": 0.763, "400 K": 0.832, "500 K": 0.871, "600 K": 0.894}}, "dielectric_response": {"method": "Perturbation theory in r²SCAN+rVV10 by our DFT code, on a shifted 2×2×2 mesh, with the ions' part from the harmonic modes at Γ. One soft mode can dominate that part in a cell.", "known_error": "These weren't themselves checked against measurements. In 356 oxide cells both constants were a median 2% above those of a method in VASP, whose static constant erred by about 25% against measured oxides. That one was 1.6 to 1.8 times too high for five of nine films with much La or Zr, and only 0.4 to 0.6 of the four highest measured constants, those of Nb₂O₅, SrTa₂O₆, LaLuO₃ and a bismuth borate.", "electronic_dielectric_constant": 4.03, "static_dielectric_constant": 22.2, "mean_born_charges_e": {"Al": 2.96, "Hf": 4.76, "La": 4.21, "O": -2.41, "Y": 3.8}}, "run_times": ["r²SCAN+rVV10 relaxation, perturbation theory with a field and Allen–Feldman sums in our DFT code (101 atoms): 745 s on 16 vCPUs (AMD EPYC)."]}